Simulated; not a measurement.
{"formula": "NiSe2", "space_group": "P-3m1", "property": "orbital make-up of the electronic states", "method": {"name": "r²SCAN+rVV10, with Löwdin's projections of the states", "program": "our DFT code", "known_error": "In our tests on 61 crystals, our DFT code and VASP agreed within 0.05 eV on a centre and 1 point on a share nine times in ten, but another choice of orbitals often changes a share by 10 to 60% of itself, and typically moves a centre by 0.1 eV, or by 0.3 for an early metal's d and 0.7 for a metal's p."}, "notes": ["Our DFT code projects the states on free atoms' orbitals, made orthogonal by Löwdin's method, and our own script averages over energy, so counts and shares are approximate.", "A shell's centre is the mean energy of the middle 80% of its filled states, over all its element's atoms, and its marks are the means around their 10% and 90% points. Its count includes its share of the bonds, so a formally empty shell has one too.", "Energies are from the Fermi level, and states are counted down to −12 eV, or −17 for Se 4p. A shell may have gaps between its marks, so its centre is a mean and needn't be a level. Weight in a distant band can pull a mark far out, and the centre too.", "Densities of states are of both spins, and are converged to about 5%, except beside narrow peaks and in dips. Those at the Fermi level are averaged over about 0.1 eV, so beside a steep edge they take in its tail.", "The rest of the states lies in shells that aren't named, such as most elements' outer s, or in no orbital, as between the atoms. Most metals' empty p shells aren't projected on, so their neighbours' counts and shares take in part of that weight.", "These states are calculated without spin–orbit coupling, which would split Se 4p."], "caution": "The crystal's structure or ground state is in some doubt; see the notes after the results.", "values": {"filled_shells": {"Ni 3d": {"electrons_per_atom": 8.6, "centre_eV": -2.88, "lower_mark_eV": -4.6, "upper_mark_eV": -1.7}, "Se 4p": {"electrons_per_atom": 4.3, "centre_eV": -3.83, "lower_mark_eV": -6.3, "upper_mark_eV": -1.1}}, "states_at_the_fermi_level_per_eV_per_atom": 0.43, "mean_states_per_eV_per_atom_in_ranges_from_the_fermi_level": {"−1.5 to 0 eV": 0.43, "−0.3 to 0 eV": 0.31, "0 to 0.3 eV": 0.56, "0 to 1.5 eV": 0.74}, "shares_at_the_fermi_level_percent": {"Se 4p": 56, "Ni 3d": 38, "the rest": 6}, "states_at_the_fermi_level_per_eV_per_atom_of_its_element": {"Ni 3d": 0.5, "Se 4p": 0.36}}, "structure": {"cell": {"a": 3.545, "c": 4.973}, "sites": [["Ni", "1a", 0, 0, 0], ["Se", "2d", "1/3", "2/3", 0.2454]], "relaxed_in": "r²SCAN+rVV10", "starting_structure": "a calculated one from the Alexandria database"}, "ground_state": {"method": "r²SCAN+rVV10", "program": "our DFT code", "energy_above_hull_meV_per_atom": 5, "magnetic_order": "none"}, "notes_on_the_results": {"notes": ["Within 1.5 eV of the Fermi level the density of states, per eV and atom and averaged over about 0.1 eV, is highest (1.09) at +1.45 eV. Within 1.5 eV of the Fermi level it is lowest (0.25) at −0.30 eV.", "The remaining notes are on the crystal's structure and ground state.", "The crystal's relaxation began in space group C2/m with 3 atoms in the primitive cell, and ended within 0.03 Å of the higher symmetry of space group P-3m1.", "The crystal lies 5 meV per atom above another structure of this formula, a measured one (COD 1537617) in space group Pa-3."]}, "run_times": {"this_property": ["Our DFT code, r²SCAN+rVV10 single point with density of states (3 atoms, 1,008 k-points, 5,733-point k-mesh for the density of states): 18 s on 16 vCPUs (Intel Xeon)."]}}